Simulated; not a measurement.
{"formula": "BaAu2Zn3", "space_group": "C2/m", "property": "plasma frequency and Fermi velocity", "method": {"name": "r²SCAN", "program": "The DFT code and BoltzTraP2 26.3.1", "known_error": "In our tests on 28 metals, its plasma frequencies missed the measured ones by 13% in the median and were mostly too high, most of all in the magnets Fe and FeSn, at 1.7 and 2.6 times the measured."}, "notes": ["BoltzTraP2 interpolated the bands from 1796 irreducible k-points. The sums over the Fermi surface are at 300 K, without spin–orbit coupling. The plasma frequency is Drude's, unscreened. All electrons are taken to have one mean free path λ, which isn't calculated. Correlations that make electrons heavier are left out."], "structure": {"cell": {"a": 15.905, "b": 4.454, "c": 8.118, "beta": 114.8}, "sites": [["Ba", "4i", 0.1526, 0, 0.0844], ["Au", "4i", 0.1745, 0, 0.6364], ["Au", "4i", 0.4827, 0, 0.8136], ["Zn", "4i", 0.0092, 0, 0.3496], ["Zn", "4i", 0.3132, 0, 0.5458], ["Zn", "4i", 0.4085, 0, 0.3506]], "relaxed_in": "r²SCAN", "starting_structure": "a calculated one from the Alexandria database"}, "values": {"plasma_frequency_eV": 4.06, "rms_fermi_velocity_1e5_m_per_s": 6.6, "resistivity_times_mean_free_path_1e-16_ohm_m2": 21.1, "lowest_plasma_frequency_eV": 2.28, "highest_plasma_frequency_eV": 5.0, "resistivity_times_mean_free_path_along_best_axis_1e-16_ohm_m2": 14.1, "resistivity_times_mean_free_path_along_worst_axis_1e-16_ohm_m2": 58.6}, "ground_state": {"method": "r²SCAN", "program": "dft", "energy_above_hull_meV_per_atom": 48, "magnetic_order": "none"}, "notes_on_the_results": {"notes": ["The plasma frequency is 5.00 eV along b, 4.37 at 3° from a and 2.28 at 3° from the normal to the ab plane, with a root mean square of 4.06. On their own k-mesh, these sums have 0.31 states per eV and atom at the Fermi level.", "The resistivity times λ is 14.1 × 10⁻¹⁶ Ω m² along b, 18.5 along a and 58.6 normal to the ab plane, with a harmonic mean of 21.1.", "The remaining notes are on the crystal's structure and ground state.", "The crystal lies 48 meV per atom above another structure of this formula, one from our own calculations in space group Cmcm."]}, "run_times": {"this_property": ["r²SCAN single point with band energies, 8 runs (12 atoms, 200 k-points): from 14 s (bands at 95 k-points) to 41 s (bands at 320 k-points) on 16 vCPUs (AMD EPYC), summing to 4.0 min.", "BoltzTraP2, band interpolation and Boltzmann transport, 4 runs (12 atoms, 6 bands): from 5 s (95 irreducible k-points) to 23 s (1,796 irreducible k-points) on 4 vCPUs (AMD EPYC), summing to 41 s.", "Together these used 67 vCPU-minutes."]}}